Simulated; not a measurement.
{"formula": "KAgUSe3", "space_group": "Cmcm", "property": "band gap", "method": {"name": "HSE06, without phonons or spin–orbit coupling", "program": "dft", "known_error": "We have no test on such magnets, and in our tests on four magnetic dioxides of actinides HSE06 missed the measured gap by 0.3 eV on average."}, "notes": ["The least direct gap is taken within one spin.", "HSE06 with spin–orbit coupling isn't set up here for magnets.", "Spin–orbit coupling, which is left out, splits a partly filled f shell, and may change this gap markedly.", "Coordinates of k are in the reciprocal axes of the conventional cell.", "The remaining notes are on the crystal's structure and ground state.", "A partly filled 5f shell has several states in r²SCAN, and a calculation can end in one that is up to 0.1 eV per atom above the lowest, with another gap and another ranking of the magnetic orders.", "The ground state's moments on uranium are the spins alone, without the orbital moments that spin–orbit coupling brings. The real moments on uranium, and their order, may be quite different, or they may vanish.", "r²SCAN puts the filled 5f levels of uranium too high and the empty ones too low, so the real gap may be much wider than r²SCAN's.", "r²SCAN+rVV10 can choose the wrong magnetic order, or give one to a crystal that really has none."], "caution": "The crystal's structure or ground state is in some doubt; see the notes after the results.", "structure": {"cell": {"a": 4.246, "b": 14.209, "c": 10.814}, "sites": [["K", "4c", 0, 0.2524, 0.25], ["Ag", "4c", 0, 0.5414, 0.25], ["U", "4a", 0, 0, 0], ["Se", "4c", 0, 0.9296, 0.25], ["Se", "8f", 0, 0.3682, 0.5428]], "relaxed_in": "r²SCAN+rVV10", "starting_structure": "a calculated one from the Open Quantum Materials Database"}, "values": {"band_gap_eV": 1.86, "gap_type": "indirect", "valence_top_at": "Γ", "conduction_bottom_at": "zone-boundary point k = (0.5, 0.5, 0.5)", "least_direct_gap_eV": 2.04, "least_direct_gap_at": "Γ", "band_gap_with_spin_orbit_eV": null}, "ground_state": {"method": "r²SCAN+rVV10", "program": "dft", "energy_above_hull_meV_per_atom": 0, "band_gap_eV": 0.32, "magnetic_order": "ferromagnetic", "kind_of_order_is_decided_in_this_method": false}, "notes_on_the_results": {"notes": ["Both edges belong to the majority spin.", "The remaining notes are on the crystal's structure and ground state.", "The magnetic order is undecided, since the lowest states are too close to rank with confidence."]}, "run_times": {"this_property": ["HSE06 single point with band energies (12 atoms, 24 k-points, bands at 4 k-points, spin-polarised): 10 min on 16 vCPUs (Intel Xeon).", "PBEsol+U single point, 2 runs (12 atoms, 10 k-points, spin-polarised): 14 to 39 s each on 4 vCPUs (Intel Xeon).", "PBEsol+U search for the lowest filling of the orbitals (12 atoms, 10 k-points, spin-polarised, light settings): 5.1 min on 4 vCPUs (Intel Xeon).", "HSE06 single point with band energies, with its SCF unconverged, 2 runs (12 atoms, 24 k-points, bands at 4 k-points, spin-polarised): 3.0 to 5.7 min each on 16 vCPUs (Intel Xeon).", "Together these used 5.4 vCPU-hours."]}}